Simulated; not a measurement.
{"formula": "Mg5ZnO6", "space_group": "C2/m", "property": "point defect", "of": {"defect": "Li on Zn's site"}, "method": {"name": "HSE06 supercell at one k-point, with the atoms held where r²SCAN left them after a search in PBEsol, and corrected for its size", "program": "VASP 6.6.1, with our DFT code for the band gap and the permittivities, and pydefect 0.10.1 for the correction", "known_error": "Only two deep acceptors' levels were checked, which were 0.06 and 0.13 eV deeper than measured; it binds localised holes less deeply than our study in r²SCAN, by up to 2 eV in the widest gaps."}, "notes": ["Charges from +1 to −1 were calculated, in a supercell of 96 atoms whose images lie 10.3 Å apart. There, at one mean-value k-point, away from Γ, VASP relaxed eight defect structures with PBEsol, and then, with r²SCAN, the best at each charge that the defect held. A relaxation stops, often at its first step in the second functional, once it is predicted to gain under 4 meV more in the first or 8 meV in the second, and that gain is counted. One that runs out of steps may have up to 50 meV left. The size correction (after Kumagai and Oba) uses a static permittivity of 11.3 to 11.4 by axis.", "Only the nearest neighbours are listed, so longer bonds may be left out.", "The remaining notes are on the crystal's structure and ground state.", "The gap in r²SCAN is typically 20 to 30% too narrow, by our tests."], "caution": "Some of these results are doubtful; see the notes after them.", "values": {"host_band_gap_eV": 5.5, "stable_charges": [0, -1], "further_charges_may_be_stable": true, "transition_levels": [{"charges": "0/-1", "above_valence_band_eV": null, "below_conduction_band_eV": null}]}, "structure": {"cell": {"a": 5.164, "b": 8.94, "c": 5.163, "beta": 109.51}, "sites": [["Mg", "2a", 0, 0, 0], ["Mg", "4g", 0, 0.3346, 0], ["Mg", "4h", 0, 0.1669, 0.5], ["Zn", "2d", 0, 0.5, 0.5], ["O", "4i", 0.2467, 0, 0.7535], ["O", "8j", 0.2472, 0.1687, 0.2479]], "relaxed_in": "r²SCAN", "starting_structure": "a calculated one from the Alexandria database"}, "ground_state": {"method": "r²SCAN", "program": "our DFT code", "energy_above_hull_meV_per_atom": 15, "magnetic_order": "none"}, "notes_on_the_results": {"notes": ["VASP then ran HSE06 on two of the defect's structures and on the perfect cell, with the atoms held. Those are the states that were stable in r²SCAN or might become so, and the hybrid hasn't tested any other charge. The valence-band top is the perfect cell's highest level, moved by r²SCAN's step from its k-point to the true top, and the gap of 5.5 eV is HSE06's by our DFT code.", "As the Fermi level rises through the gap, the defect's charge goes from 0 to −1. (0/−1) isn't settled: at a charge of 0, the study in r²SCAN, with self-interaction taken out, traps its hole, and the hybrid binds it less than that study does, and by under 0.6 eV if at all, on a structure from that study. It isn't known whether the defect can turn positive.", "Counting from the valence-band top, the study from r²SCAN's energies, in the same gap, has (0/−1) at 0.75 eV. That study's energy at a charge of 0 isn't plain r²SCAN's, whose self-interaction tends to spread a carrier. The trapped hole's energy is taken from its orbital, as calculated in the same structure without that carrier.", "At a charge of −1, it has 6 O at 2.15 to 2.19 Å, where Zn had 6 O at 2.13 Å.", "With self-interaction taken out, the study in r²SCAN traps a hole 0.75 eV from the valence-band top, at a charge of 0. Methods can differ by half an eV or more on such a carrier, even on one structure.", "These further numbers aren't settled. A state at a charge of 0 isn't counted, since a carrier is bound less than in r²SCAN with its self-interaction taken out. If it is counted, then by HSE06's own states, at 0 and −1, (0/−1) lies 0.09 eV above the valence-band top.", "No starting structure put a second hole into the first one's distortion, so a state with two may lie lower than any here, which would deepen its level or add one.", "HSE06 often makes so wide a gap too narrow, by a few tenths of an eV or, in the widest, by over 2 eV, so levels may lie further from one edge or both than is given, and one just inside the true gap may be missed."]}, "run_times": {"this_property": ["Our DFT code, r²SCAN single point (12 atoms, 84 k-points): 6 s on 4 vCPUs (AMD EPYC).", "Our DFT code, HSE06 single point with band energies (12 atoms, 60 k-points, bands at 2 k-points): 35 s on 16 vCPUs (AMD EPYC).", "Our DFT code, r²SCAN single point with band energies (12 atoms, 192 k-points, bands at 4 k-points): 11 s on 4 vCPUs (AMD EPYC).", "Our DFT code, r²SCAN DFPT Γ-point phonons, permittivity and Born charges with their ground state (12 atoms, 84 k-points, further k-points of its own for the field's response): 22 s on 16 vCPUs (AMD EPYC).", "pydefect, finite-size charge corrections, 13 runs: 2 s each on 4 vCPUs, summing to 26 s.", "Its runs, timed or not, include those on the perfect crystal, and the semilocal search for the defect's structures."]}}